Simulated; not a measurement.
{"subject": "Segregation of Ru in place of Sc to the Σ5 (210)[001] symmetric tilt boundary of Al3Sc (L12)", "series": ["Guests in place of Sc at the Σ5 (210)[001] symmetric tilt boundary of Al3Sc (L12), in which the guest changes", "Ru in place of Sc at the grain boundaries of Al3Sc (L12), in which the boundary changes"], "method": "Plane-wave PAW r²SCAN, at a cutoff of 450 eV, with no spin–orbit coupling, zero-point energy or entropy. The periodic cell has 168 sites and one guest for every 1.12 nm² of the boundary, 9.1 Å from its images. Its size is fixed, and its second boundary, whose atoms are held, is 13.2 Å away. The learned potential PET-MAD proposed forms at the boundary from 23 starts. r²SCAN relaxed 3 of those forms, mostly the likeliest to be lowest. The perfect crystal, in a cell of 108 sites, was searched likewise. Throughout, the perfect crystal included, the guest replaces one Sc atom. It may prefer another sort of site, which isn't compared here. A guest beside a vacancy wasn't tried, and a large one may lie lower there. Relaxations ran to 0.015 eV/Å, looser than the program's default, on 3 k-points with a Gaussian smearing of 0.25 eV. Each energy is a single point on 18 k-points, at a smearing of 0.15 eV, with a search for lower electronic states, extrapolated to no smearing. In those the program solves a few k-points and interpolates to the rest, which isn't its default, and the search's trials take a coarser mesh. The other cells' meshes are about as dense. The other methods are such single points on r²SCAN's lowest structures, scaled to their own volume of Al3Sc: PBEsol (360 eV, lengths × 0.9961) and RPBE (360 eV, lengths × 1.0128). Neighbours are an element's atoms up to 1.25 times as far as its nearest. A Bader charge is left out where the program warned that the basins are ill-defined. A segregation energy is a form's energy less that of the guest's lowest form in the perfect crystal, so a negative one means that the boundary binds it. Whether the guest would dissolve or precipitate isn't tested.", "known_errors": "In our tests on 6 cases in conducting compounds, twice the area moved the lowest segregation energy by 0.03 eV on average (3% of the mean size, and at most 0.05 eV), and the change in the work of separation by 0.02 eV on average (2% of the mean size, and at most 0.03 eV). Harder searches on other potentials found a form over 0.05 eV lower, in the bulk or at the boundary, in 1 of 20 random cases, and on the faces in 1 of 20. The wider cells were of NiAl, RuAl and TiN, the searches were in those, ZrN and TaN, and neither had a silicide or an antisite.", "lab_check": "Too few measurements could be compared to pass or fail our segregation energies in conducting compounds. Against the only one, a loosely measured free energy in NiAl, r²SCAN bound the guest too strongly, by 438% of the measured size.", "clean_boundary": {"method": "r²SCAN", "crystal": "L12", "sigma": 5, "disorientation_deg": 36.87, "energy_J_m2": 0.9, "excess_volume_A": 0.41, "work_of_separation_J_m2": 2.28, "roomiest_hole_radius_A": 2.34, "roomiest_hole_radius_in_the_bulk_A": 2.04, "repeat_in_coincidence_cells": 1, "found_by": "A search of 1,721 trials on interatomic potentials, ranked by the learned PET-MAD, varied the grains' slide, the boundary's number of atoms and its repeat, at the crystal's composition. r²SCAN relaxed the lowest candidates, and this is the lowest of those that ended soundly, or the simplest that ties with it. Another form lies within 3% of its energy."}, "in_the_perfect_crystal": [{"form": "in place of Sc", "r²SCAN": {"site_without_the_guest": {"neighbours": "12 Al at a mean 2.89 Å", "Voronoi_volume_A3": 17.1}, "guest_off_that_site_A": 0.52, "guest_to_neighbours_A": {"Al": [2.5, 2.51, 2.53, 2.77, 2.78, 2.81, 2.82, 2.85, 2.85]}, "guest_Voronoi_volume_A3": 15.7, "largest_move_of_the_host_A": 0.13, "guest_Bader_charge_e": -2.84}}], "at_the_boundary": [{"form": "in place of Sc, 3.0 Å from the plane (the tightest site)", "such_places_per_nm2": 5.36, "r²SCAN": {"site_without_the_guest": {"neighbours": "11 Al at a mean 2.89 Å", "Voronoi_volume_A3": 18.4}, "guest_off_that_site_A": 0.54, "guest_to_neighbours_A": {"Al": [2.46, 2.6, 2.6, 2.66, 2.66, 2.79, 2.79, 2.8, 2.96, 3.02, 3.02]}, "guest_Voronoi_volume_A3": 15.3, "largest_move_of_the_host_A": 0.34, "segregation_energy_eV": -0.73}}, {"form": "in place of Sc, 1.5 Å from the plane (the roomiest site)", "such_places_per_nm2": 5.36, "r²SCAN": {"site_without_the_guest": {"neighbours": "13 Al at a mean 3.08 Å and 7 Sc at a mean 4.34 Å", "Voronoi_volume_A3": 20.7}, "guest_off_that_site_A": 0.89, "guest_to_neighbours_A": {"Al": [2.47, 2.54, 2.54, 2.6, 2.72, 2.73, 2.76, 2.78, 2.85, 2.86]}, "guest_Voronoi_volume_A3": 14.9, "largest_move_of_the_host_A": 0.87, "segregation_energy_eV": -0.47}}], "lowest_form": {"segregation_energy_eV": {"r²SCAN": -0.73, "PBEsol": -0.68, "RPBE": -0.62}, "agreement": "The methods agree on the sign. In r²SCAN, PBEsol and RPBE the boundary binds the guest. They span 0.11 eV, or 15% of the largest."}, "cohesion": {"method": "The cell is parted at the weakest cut that was found for the clean boundary (others may be as weak) by 13 Å of vacuum, with a dipole correction, and relaxed. The change in the work of separation is the guest's energy on the faces less that in its lowest form at the boundary (Rice and Wang's measure), so a positive one strengthens it and a negative one embrittles it. This is ideal brittle parting, with no plasticity, and it matters only as far as the guest gathers there. r²SCAN relaxed 2 of the potential's forms on the faces.", "lab_check": "Too few measurements could be compared to pass or fail our changes to cohesion in conducting compounds. r²SCAN had the right sign for 0 of 2 guests that mechanical tests find to strengthen NiAl's boundaries, or for 2 of 2 with the guest left where the cut finds it. No other compound was checked.", "with_the_guest_in_its_lowest_form_on_or_just_under_either_face": {"form": "in place of Sc, 1.5 Å beneath the outermost plane of a face that ends in Al, though open to the vacuum", "r²SCAN": {"site_without_the_guest": {"neighbours": "8 Al at a mean 2.91 Å"}, "guest_off_that_site_A": 0.75, "guest_to_neighbours_A": {"Al": [2.49, 2.5, 2.5, 2.53, 2.64, 2.65, 2.74, 2.74]}, "largest_move_of_the_host_A": 0.36, "guest_Bader_charge_e": -3.92, "change_in_work_function_eV": -0.03, "segregation_energy_eV": -1.24}, "change_in_work_of_separation_eV_per_guest": {"r²SCAN": -0.51, "PBEsol": -0.55, "RPBE": -0.45}, "at_this_coverage": {"r²SCAN": {"J_m2": -0.07, "percent_of_the_clean_work": -3.2}}, "agreement": "The methods agree on the sign. In r²SCAN, PBEsol and RPBE it lowers the work of separation of the boundary. They span 0.10 eV, or 18% of the largest."}, "with_the_guest_left_where_that_cut_finds_it": "That cut misses the guest, which stays 3.1 Å under a face."}, "structure": {"about": "The lowest form at the boundary, relaxed in r²SCAN, in Å, from the guest outwards. The boundary is normal to z.", "cell": [[12.26, 0.0, 0.0], [0.0, 9.138, 0.0], [0.0, 0.0, 26.415]], "atoms": "Ru 0.00 0.00 0.00; Al 0.00 0.71 -2.35; Al -2.03 1.56 -0.46; Al 2.03 1.56 -0.46; Al -2.01 -1.11 -1.34; Al 2.01 -1.11 -1.34; Al -1.79 0.57 2.05; Al 1.80 0.57 2.05; Al 0.00 2.42 1.41; Al 0.00 -2.93 -0.40; Al 1.88 -2.03 1.21; Al -1.88 -2.03 1.21; Sc 0.00 3.42 -1.35; Sc 0.00 -2.05 -3.19; Sc -4.11 -0.27 0.50; Sc 4.12 -0.27 0.50; Al -2.02 -1.37 3.73; Al 2.02 -1.37 3.73; Sc 0.00 0.87 4.41; Al -2.04 2.51 -3.16; Al 2.05 2.51 -3.16; Al -2.04 -0.22 -4.11; Al 2.05 -0.22 -4.11; Sc 0.00 -3.80 2.62; Al -4.08 0.67 -2.24; Al 4.08 0.67 -2.24; Al -2.00 4.33 0.58; Al 2.00 4.34 0.58; Al -1.97 3.11 3.19; Al 1.98 3.11 3.19; Al -2.03 -3.87 -2.20; Al 2.03 -3.87 -2.19; Al -4.02 2.45 1.52; Al 4.02 2.45 1.52; Al -4.02 -3.00 -0.35; Al 4.02 -3.00 -0.35; Sc 0.00 1.62 -5.03; Sc -4.06 3.41 -1.28; Sc 4.06 3.41 -1.28; Sc -4.08 -2.06 -3.13; Sc 4.08 -2.06 -3.13; Al 0.00 -2.11 5.40; Sc -4.04 0.90 4.28; Al 0.00 4.35 -4.06; Sc 4.04 0.89 4.28; Al 0.00 -1.12 -5.94; Sc -4.03 -3.79 2.55; Sc 4.03 -3.79 2.55; Al -2.05 -2.99 -4.95; Al 2.05 -2.99 -4.95; Al -6.13 1.58 -0.43; Al -6.13 -1.15 -1.35; Al -2.04 -3.89 4.72; Al 2.05 -3.88 4.72; Al -2.05 2.44 5.70; Al 2.05 2.44 5.70; Al -6.13 0.79 2.19; Al 6.13 -2.21 1.19; Al -2.05 -0.25 6.33; Al 2.06 -0.25 6.33; Sc -4.09 1.60 -5.00; Sc 4.09 1.60 -5.00; Al -4.07 -2.07 5.35; Al 4.08 -2.07 5.35; Al -2.05 3.42 -5.88; Al 2.05 3.42 -5.88; Al -4.09 4.33 -4.04; Al 4.10 4.33 -4.04; Al -2.04 0.68 -6.90; Al 2.05 0.68 -6.90; Al -6.13 -1.32 3.64; Al -4.09 -1.13 -5.92; Al 4.09 -1.13 -5.92; Al -6.13 2.51 -3.14; Al -6.13 -0.24 -4.10; Al 0.00 1.56 7.30; Al 6.13 4.27 0.60; Al -6.13 -3.90 -2.17; Al 6.13 3.23 3.24; Sc 0.00 4.31 6.45; Sc 0.00 -3.89 -6.79; Al -2.04 -2.00 -7.50; Al 2.05 -2.00 -7.50; Al -2.05 -2.99 7.33; Al 2.05 -2.99 7.33; Al 0.00 2.48 -7.83; Sc 0.00 -1.18 8.20; Al -6.13 -3.00 -4.93; Al -4.08 1.55 7.27; Al 4.09 1.55 7.27; Al -6.13 -3.78 4.67; Al -6.13 2.40 5.69; Sc -4.11 4.32 6.43; Sc 4.11 4.32 6.43; Al -6.12 -0.26 6.28; Sc -4.09 -3.90 -6.78; Sc 4.09 -3.90 -6.78; Sc 0.00 -0.45 -8.88; Al -6.13 3.42 -5.86; Al -4.08 2.48 -7.83; Al 4.09 2.48 -7.83; Al 2.05 3.42 8.27; Al -2.05 3.42 8.27; Sc -4.09 -1.18 8.19; Sc 4.09 -1.18 8.19; Al -6.13 0.67 -6.89; Al 2.05 0.66 9.11; Al -2.04 0.66 9.11; Al -2.04 4.23 -8.49; Al 2.05 4.23 -8.49; Sc -4.08 -0.45 -8.88; Sc 4.09 -0.45 -8.88; Al -6.13 -2.00 -7.50; Al -2.04 1.75 -9.54; Al 2.05 1.75 -9.54; Al 0.00 -3.90 9.17; Al -6.13 -2.99 7.33; Sc 0.00 2.49 10.06; Al -2.04 -2.08 10.05; Al 2.05 -2.08 10.05; Al -2.04 -2.82 -9.97; Al 2.05 -2.82 -9.97; Al -4.09 -3.90 9.16; Al 4.09 -3.90 9.16; Al -6.13 3.41 8.26; Al 0.00 -0.25 10.95; Al -6.13 0.66 9.09; Sc -4.09 2.49 10.06; Sc 4.09 2.49 10.05; Al -2.04 -0.34 -11.02; Al 2.05 -0.34 -11.02; Al -6.13 4.23 -8.49; Sc 0.00 4.12 -10.63; Al -6.13 1.75 -9.54; Al -4.09 -0.25 10.95; Al 4.09 -0.25 10.95; Al 0.00 -2.09 -11.68; Al -6.13 -2.07 10.05; Al -2.04 4.32 11.01; Al 2.05 4.32 11.01; Al -6.13 -2.82 -9.97; Sc -4.08 4.12 -10.63; Sc 4.09 4.12 -10.63; Al -2.04 1.56 11.85; Al 2.05 1.56 11.85; Sc 0.00 -2.97 11.92; Al -2.04 2.56 -12.01; Al 2.05 2.56 -12.01; Al -4.08 -2.09 -11.68; Al 4.09 -2.09 -11.68; Al -6.13 -0.34 -11.02; Sc 0.00 0.66 -12.73; Sc -4.09 -2.98 11.92; Sc 4.09 -2.98 11.92; Al -2.04 -1.16 12.78; Al 2.04 -1.16 12.78; Al 0.00 3.43 12.83; Al -6.13 4.32 11.01; Al 2.04 -3.90 -12.62; Al -2.04 -3.90 -12.62; Sc -4.08 0.66 -12.73; Sc 4.09 0.66 -12.73; Al -6.13 1.56 11.84; Al -6.13 2.56 -12.01; Al -4.08 3.43 12.83; Al 4.09 3.43 12.83; Al -6.13 -1.16 12.77; Al 6.13 -3.90 -12.62"}, "run_times": ["relaxations with the learned potential PET-MAD, which propose the guest's sites, 3 runs (108 to 168 atoms): 122 to 244 s each on 16 vCPUs (AMD EPYC).", "r²SCAN relaxation, 12 runs (108 to 168 atoms): 72 to 370 s each on 8 vCPUs (AMD EPYC).", "r²SCAN single point, with a search for lower electronic states, in the DFT code, 2 runs (108 atoms): 221 to 365 s each on 8 vCPUs (AMD EPYC).", "PBEsol stresses of the perfect crystal, for its lattice, in the DFT code (4 atoms): 5 s on 16 vCPUs (AMD EPYC).", "PBEsol single point, with a search for lower electronic states, in the DFT code, 2 runs (108 atoms): 75 to 123 s each on 8 vCPUs (AMD EPYC).", "RPBE stresses of the perfect crystal, for its lattice, in the DFT code (4 atoms): 5 s on 16 vCPUs (AMD EPYC).", "RPBE single point, with a search for lower electronic states, in the DFT code, 2 runs (108 atoms): 100 to 128 s each on 8 vCPUs (AMD EPYC).", "r²SCAN single point, with a search for lower electronic states, in the DFT code, 5 runs (168 atoms): 29 to 49 s each on one H200.", "PBEsol single point, with a search for lower electronic states, in the DFT code, 4 runs (168 atoms): 18 to 25 s each on one H200.", "RPBE single point, with a search for lower electronic states, in the DFT code, 3 runs (168 atoms): 20 to 25 s each on one H100.", "r²SCAN single point, with a search for lower electronic states, in the DFT code (168 atoms): 51 s on one H100.", "RPBE single point, with a search for lower electronic states, in the DFT code, 2 runs (168 atoms): 24 to 31 s each on one H200.", "PBEsol single point, with a search for lower electronic states, in the DFT code (168 atoms): 25 s on one H100."]}